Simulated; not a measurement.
{"material": "amorphous Ti₀.₇Si₀.₃O₂ on monolayer MoS₂", "family": "amorphous insulators on monolayer channels", "design": {"channel": "MoS2", "host": "Ti", "guest": "Si", "share": 0.3, "nitrogen": 0}, "what": "one periodic stack of amorphous Ti₀.₇Si₀.₃O₂ and monolayer MoS₂, with two interfaces", "formula": "Mo12Ti28H8O84S24Si12", "method": "A stack is periodic, with one perfect trigonal prismatic sheet of 12 formula units between the two faces of a film of the insulator. The film was melted and quenched alone by the learned potential PET-MAD, with every mass set to 25 u, and four hydrogens on each face, which extra anions balance (two H₂O in an oxide). Restraints kept it within 21 Å, the anions apart, and each hydrogen on an anion near its face. That potential, with D3's dispersion, laid the sheet on the film and set the stack's height. Then r²SCAN+rVV10 relaxed its atoms for up to about eight steps at Γ, and r²SCAN at one other k-point lined up the sheet and the film's middle by the potentials at their atoms. The insulator's edges are medians over 6 cells of the glass alone, which PET-MAD quenched and r²SCAN relaxed. They are from PBE0 with 1/ε∞ of exact exchange, in one snapshot of PET-MAD's zero-point and 300 K vibrations. The sheet is cut from the 2H crystal, as r²SCAN+rVV10 relaxes that. Its edges are the free sheet's in HSE06, each moved as spin–orbit coupling moves r²SCAN's. The code is our DFT code, but for the crystal, the spin–orbit shifts and the glass's ε∞, which are VASP's.", "check_against_measurements": {"summary": "This method failed its check, against 20 barriers for holes by photoemission on MoS₂ and WS₂ of one or more layers. A change of insulator was 1.31 eV off (root mean square), where 0.5 was allowed and predicting no change gives 1.28. The values were 1.0 eV off, and the worst, one each of TiO₂ and ZnO, 2.5 eV. Three changes of channel on silica were 0.95 eV off, against 0.57. Six conduction edges by internal photoemission were from 0.4 eV too low to 1.4 eV too high. These figures are from before hydrogen was tethered to the anions in the melt. The channel's gap, which the barrier for electrons subtracts, is unchecked, as are the density, the permittivity and the bonds.", "properties": {}}, "caveats": ["The barriers rest on the dipoles of the film's faces, which the potential and the assumed amount of hydrogen set, and the standard errors leave that out. The potential feels no long-range field, and nothing keeps a film unpolarised. So a stack's barriers are for the film's middle, between faces whose own can differ by 2 eV. An insulator that is grown on a sheet may meet it quite differently, and its screening of the sheet's gap isn't included.", "A stack has a gap if r²SCAN gives it over 0.3 eV at its one k-point. The others are averaged in, and the mean is unsound if they are the majority.", "By our own rule, a cell is partly crystallised if its cations' strongest Bragg peak is over half a perfect crystal's. Glassy ones have 0.15 to 0.4 of it, and some lie between.", "The hybrid's gaps of these glasses can miss those of real films by about 2 eV either way. Silica's is 9.9 eV against a measured 8.9 (Afanas'ev and Stesmans, 2000).", "The quick quench leaves defects in some films, such as molecules of water, or silicon with under four anions."], "against_photoemission": "This very pair wasn't compared. In the check's TiO₂ on monolayer MoS₂, the barrier for holes is within 0.1 eV of one group's measured value. In the check's TiO₂ on multilayer MoS₂, the barrier for holes is 2.49 eV above one group's measured value. Those two groups' measurements conflict by about 2.5 eV, once the calculated change with thickness is allowed for. This design may miss by another amount.", "this_stack": {"electron_barrier_ev": 1.288, "hole_barrier_ev": 2.523, "r2scan_gap_at_one_k_point_ev": 2.098}, "mean_of_all_stacks": {"electron_barrier_ev": 1.023, "hole_barrier_ev": 2.79, "percent_with_a_gap": 100.0}, "partly_crystallised": false, "strongest_bragg_peak_of_the_cations": 0.312, "closest_pair_across_without_hydrogen": {"atoms": "S–O", "angstrom": 3.08}, "hydrogens_on_no_anion": 0, "oxygens_with_two_or_more_hydrogens": 0, "silicons_with_under_four_anions": 0, "quench_ps": 15.0, "structure_from_learned_potential": {"lattice_angstrom": [[11.0, 0.0, 0.0], [-5.5, 9.526, 0.0], [0.0, 0.0, 25.836]], "sites_fractional": [["Mo", 0.192, 0.6907, 0.0555], ["S", 0.8584, 0.3562, 0.9958], ["S", 0.8593, 0.3586, 0.1163], ["Mo", 0.3584, 0.0239, 0.0565], ["S", 0.0254, 0.6915, 0.9953], ["S", 0.0254, 0.6914, 0.1156], ["Mo", 0.1914, 0.1908, 0.0561], ["S", 0.8598, 0.8591, 0.9954], ["S", 0.8586, 0.8579, 0.1156], ["Mo", 0.3581, 0.5239, 0.0557], ["S", 0.0256, 0.1911, 0.9957], ["S", 0.0247, 0.1911, 0.1161], ["Mo", 0.5256, 0.8577, 0.056], ["S", 0.1915, 0.5234, 0.9956], ["S", 0.1918, 0.5246, 0.1158], ["Mo", 0.5254, 0.3589, 0.0564], ["S", 0.1923, 0.0251, 0.996], ["S", 0.1912, 0.0242, 0.1162], ["Mo", 0.6924, 0.6917, 0.055], ["S", 0.3582, 0.3569, 0.996], ["S", 0.3576, 0.3582, 0.1161], ["Mo", 0.8588, 0.0248, 0.0558], ["S", 0.5243, 0.6909, 0.9954], ["S", 0.5255, 0.6906, 0.1157], ["Mo", 0.6935, 0.1907, 0.0567], ["S", 0.3593, 0.8582, 0.9958], ["S", 0.3582, 0.8568, 0.1163], ["Mo", 0.859, 0.5241, 0.0553], ["S", 0.528, 0.1929, 0.9979], ["S", 0.5257, 0.1912, 0.1165], ["Mo", 0.0255, 0.8582, 0.0557], ["S", 0.6914, 0.5238, 0.9952], ["S", 0.6945, 0.5277, 0.1151], ["Mo", 0.025, 0.3572, 0.0559], ["S", 0.6921, 0.0248, 0.996], ["S", 0.6924, 0.0238, 0.1165], ["Ti", 0.3309, 0.8854, 0.3957], ["O", 0.0438, 0.2176, 0.7816], ["O", 0.8067, 0.1383, 0.6077], ["O", 0.8721, 0.406, 0.581], ["O", 0.2812, 0.2703, 0.3456], ["O", 0.4689, 0.9825, 0.6922], ["O", 0.4806, 0.7557, 0.29], ["O", 0.4074, 0.0967, 0.8912], ["O", 0.0732, 0.1531, 0.5494], ["O", 0.2956, 0.4909, 0.578], ["O", 0.6199, 0.3208, 0.6248], ["O", 0.6907, 0.5076, 0.7125], ["O", 0.155, 0.4664, 0.4785], ["O", 0.4162, 0.7718, 0.5606], ["O", 0.7795, 0.4939, 0.2789], ["Ti", 0.3106, 0.7646, 0.8306], ["O", 0.4568, 0.9509, 0.3417], ["O", 0.838, 0.6267, 0.5849], ["Si", 0.8769, 0.113, 0.7637], ["O", 0.2562, 0.1126, 0.7371], ["Ti", 0.3578, 0.9932, 0.7365], ["O", 0.7053, 0.0065, 0.2979], ["Ti", 0.8474, 0.9943, 0.3282], ["O", 0.2517, 0.7172, 0.6474], ["Si", 0.8936, 0.5395, 0.3252], ["Ti", 0.7965, 0.4345, 0.6461], ["Ti", 0.106, 0.2236, 0.3743], ["O", 0.1376, 0.1002, 0.6455], ["O", 0.526, 0.7928, 0.6455], ["Ti", 0.3635, 0.1706, 0.3373], ["Ti", 0.0564, 0.8716, 0.3376], ["Ti", 0.5403, 0.0952, 0.8494], ["O", 0.5627, 0.6703, 0.8546], ["O", 0.22, 0.0075, 0.3092], ["O", 0.7479, 0.6737, 0.4488], ["Ti", 0.5335, 0.6557, 0.3313], ["O", 0.3058, 0.6, 0.8189], ["O", 0.1215, 0.6475, 0.5447], ["Si", 0.7279, 0.5198, 0.776], ["Si", 0.6223, 0.605, 0.6913], ["O", 0.8726, 0.9697, 0.4846], ["Ti", 0.7723, 0.0913, 0.4533], ["O", 0.0205, 0.7013, 0.3167], ["O", 0.1762, 0.7289, 0.8774], ["O", 0.7893, 0.1837, 0.7849], ["O", 0.8739, 0.1074, 0.702], ["Ti", 0.4738, 0.6394, 0.6038], ["O", 0.8841, 0.2375, 0.4975], ["O", 0.7982, 0.4263, 0.7873], ["Si", 0.8304, 0.3214, 0.8205], ["O", 0.9814, 0.9219, 0.72], ["O", 0.8187, 0.5467, 0.3783], ["O", 0.9642, 0.6069, 0.6752], ["O", 0.6535, 0.0238, 0.5213], ["O", 0.7506, 0.7289, 0.6585], ["O", 0.5635, 0.5333, 0.2943], ["Ti", 0.1842, 0.2535, 0.6021], ["O", 0.6375, 0.8816, 0.4433], ["Si", 0.9838, 0.9908, 0.53], ["O", 0.6272, 0.252, 0.5271], ["Si", 0.6123, 0.4266, 0.2731], ["Ti", 0.4776, 0.5507, 0.801], ["Ti", 0.222, 0.0488, 0.4574], ["O", 0.7152, 0.248, 0.8668], ["Ti", 0.9371, 0.5679, 0.543], ["O", 0.1284, 0.3926, 0.3812], ["O", 0.4272, 0.0282, 0.5949], ["O", 0.0115, 0.1481, 0.3132], ["O", 0.1252, 0.5293, 0.7364], ["O", 0.9447, 0.9056, 0.3827], ["Ti", 0.2643, 0.5527, 0.4183], ["O", 0.2954, 0.3908, 0.7797], ["O", 0.3792, 0.1525, 0.5011], ["Si", 0.7625, 0.5363, 0.4361], ["O", 0.8129, 0.9589, 0.7894], ["O", 0.1903, 0.8979, 0.6878], ["O", 0.9216, 0.8865, 0.2868], ["Ti", 0.4192, 0.8709, 0.6291], ["Ti", 0.7879, 0.8429, 0.4266], ["O", 0.07, 0.3044, 0.6411], ["Ti", 0.5043, 0.8561, 0.4944], ["O", 0.6103, 0.3962, 0.4407], ["O", 0.167, 0.8941, 0.4037], ["Si", 0.7814, 0.7368, 0.5963], ["O", 0.2935, 0.2345, 0.8552], ["O", 0.0748, 0.9961, 0.8176], ["O", 0.9975, 0.404, 0.8334], ["O", 0.2635, 0.8127, 0.7674], ["O", 0.4828, 0.9045, 0.8518], ["Ti", 0.4729, 0.2028, 0.5756], ["O", 0.8707, 0.0866, 0.3949], ["O", 0.8729, 0.5364, 0.4776], ["Ti", 0.1468, 0.4385, 0.7874], ["Ti", 0.2466, 0.5836, 0.5295], ["O", 0.633, 0.6869, 0.5664], ["O", 0.157, 0.1546, 0.4337], ["O", 0.5787, 0.4604, 0.8059], ["Si", 0.1333, 0.0088, 0.6929], ["O", 0.2496, 0.6974, 0.3925], ["O", 0.944, 0.4268, 0.3247], ["O", 0.8482, 0.3243, 0.6784], ["O", 0.8385, 0.6814, 0.7916], ["O", 0.6641, 0.162, 0.4305], ["O", 0.8995, 0.8914, 0.5791], ["O", 0.4169, 0.5661, 0.3833], ["O", 0.5784, 0.3977, 0.2115], ["O", 0.3957, 0.1234, 0.4039], ["O", 0.0909, 0.943, 0.5068], ["O", 0.5258, 0.2743, 0.3017], ["O", 0.5719, 0.6506, 0.7436], ["Si", 0.906, 0.2214, 0.6564], ["O", 0.3569, 0.2712, 0.5903], ["Ti", 0.1329, 0.6872, 0.6991], ["O", 0.4018, 0.9207, 0.4618], ["Ti", 0.5444, 0.2155, 0.458], ["O", 0.4915, 0.9708, 0.2389], ["Ti", 0.2005, 0.1826, 0.7963], ["Si", 0.5334, 0.923, 0.2926], ["O", 0.4897, 0.526, 0.6533], ["O", 0.6967, 0.7971, 0.3582], ["O", 0.4742, 0.11, 0.789], ["O", 0.39, 0.6638, 0.4759], ["Ti", 0.7675, 0.2056, 0.5497], ["Ti", 0.9174, 0.8728, 0.7848], ["H", 0.5053, 0.0643, 0.2392], ["H", 0.9654, 0.9311, 0.2546], ["H", 0.4898, 0.3853, 0.2001], ["H", 0.0153, 0.4265, 0.3469], ["H", 0.5578, 0.754, 0.8613], ["H", 0.3292, 0.1793, 0.8736], ["H", 0.4108, 0.0899, 0.9284], ["H", 0.0901, 0.6399, 0.8794]]}, "structure_after_r2scan": {"lattice_angstrom": [[11.0, 0.0, 0.0], [-5.5, 9.526, 0.0], [0.0, 0.0, 25.836]], "sites_fractional": [["Mo", 0.2272, 0.7287, 0.0496], ["S", 0.8943, 0.3958, 0.989], ["S", 0.8943, 0.3956, 0.1101], ["Mo", 0.3949, 0.0629, 0.0493], ["S", 0.0598, 0.7287, 0.9897], ["S", 0.0607, 0.729, 0.1101], ["Mo", 0.2275, 0.2295, 0.0496], ["S", 0.8946, 0.896, 0.9889], ["S", 0.8941, 0.8958, 0.11], ["Mo", 0.3944, 0.5631, 0.0495], ["S", 0.0611, 0.2295, 0.9889], ["S", 0.0608, 0.2293, 0.11], ["Mo", 0.5618, 0.8958, 0.0499], ["S", 0.2276, 0.5628, 0.9889], ["S", 0.2275, 0.5625, 0.11], ["Mo", 0.5616, 0.3962, 0.0497], ["S", 0.2271, 0.0632, 0.9895], ["S", 0.2282, 0.0628, 0.11], ["Mo", 0.7278, 0.7292, 0.0493], ["S", 0.3946, 0.3962, 0.9891], ["S", 0.3942, 0.3963, 0.1098], ["Mo", 0.8946, 0.0627, 0.0494], ["S", 0.5611, 0.7294, 0.989], ["S", 0.5614, 0.7289, 0.1102], ["Mo", 0.7279, 0.2291, 0.0495], ["S", 0.3952, 0.8944, 0.9899], ["S", 0.3943, 0.8959, 0.11], ["Mo", 0.8938, 0.5621, 0.0497], ["S", 0.5619, 0.2302, 0.9894], ["S", 0.5613, 0.2287, 0.1099], ["Mo", 0.0608, 0.8959, 0.0497], ["S", 0.7276, 0.5623, 0.9889], ["S", 0.7282, 0.5633, 0.1098], ["Mo", 0.0611, 0.396, 0.0494], ["S", 0.7275, 0.0623, 0.9891], ["S", 0.7282, 0.0627, 0.1101], ["Ti", 0.3195, 0.8686, 0.3971], ["O", 0.0368, 0.2127, 0.7832], ["O", 0.7951, 0.1284, 0.6097], ["O", 0.8609, 0.3968, 0.5834], ["O", 0.2893, 0.2673, 0.3424], ["O", 0.4578, 0.9718, 0.6935], ["O", 0.461, 0.7321, 0.2955], ["O", 0.3927, 0.0678, 0.8889], ["O", 0.0623, 0.1431, 0.5514], ["O", 0.2829, 0.4781, 0.5805], ["O", 0.6092, 0.3103, 0.6262], ["O", 0.6819, 0.4989, 0.7149], ["O", 0.1409, 0.4501, 0.4804], ["O", 0.401, 0.7581, 0.5636], ["O", 0.7721, 0.4821, 0.2809], ["Ti", 0.3186, 0.7677, 0.8314], ["O", 0.4462, 0.9382, 0.343], ["O", 0.8265, 0.617, 0.5866], ["Si", 0.8697, 0.109, 0.7659], ["O", 0.2464, 0.1062, 0.7401], ["Ti", 0.3519, 0.9875, 0.7383], ["O", 0.6901, 0.9835, 0.2983], ["Ti", 0.8319, 0.9764, 0.3311], ["O", 0.2371, 0.708, 0.6488], ["Si", 0.8833, 0.5283, 0.328], ["Ti", 0.786, 0.4247, 0.6485], ["Ti", 0.1179, 0.2188, 0.371], ["O", 0.13, 0.0928, 0.6481], ["O", 0.5099, 0.7776, 0.6486], ["Ti", 0.3609, 0.1557, 0.3358], ["Ti", 0.044, 0.8573, 0.3401], ["Ti", 0.5381, 0.09, 0.8479], ["O", 0.567, 0.6753, 0.8536], ["O", 0.2076, 0.9946, 0.3117], ["O", 0.738, 0.6647, 0.4526], ["Ti", 0.5212, 0.6357, 0.3356], ["O", 0.2998, 0.5958, 0.823], ["O", 0.1087, 0.6368, 0.5452], ["Si", 0.7208, 0.5144, 0.7784], ["Si", 0.6119, 0.5946, 0.6935], ["O", 0.8581, 0.9606, 0.4875], ["Ti", 0.7536, 0.0762, 0.456], ["O", 0.0144, 0.6884, 0.3193], ["O", 0.2118, 0.774, 0.8832], ["O", 0.7839, 0.1829, 0.7861], ["O", 0.8642, 0.0988, 0.7041], ["Ti", 0.4609, 0.626, 0.6064], ["O", 0.8677, 0.2261, 0.4995], ["O", 0.7952, 0.4249, 0.7904], ["Si", 0.8257, 0.3183, 0.8231], ["O", 0.9719, 0.9172, 0.7236], ["O", 0.8073, 0.5421, 0.38], ["O", 0.954, 0.5972, 0.6774], ["O", 0.6363, 0.0125, 0.5241], ["O", 0.7396, 0.7189, 0.6605], ["O", 0.5537, 0.5154, 0.2983], ["Ti", 0.1741, 0.2445, 0.604], ["O", 0.6189, 0.8649, 0.4472], ["Si", 0.9713, 0.9807, 0.532], ["O", 0.6148, 0.2442, 0.5282], ["Si", 0.6056, 0.4154, 0.2723], ["Ti", 0.4715, 0.5453, 0.804], ["Ti", 0.209, 0.0334, 0.4576], ["O", 0.7093, 0.2433, 0.8688], ["Ti", 0.9237, 0.5565, 0.5444], ["O", 0.1248, 0.381, 0.3816], ["O", 0.4174, 0.0187, 0.5962], ["O", 0.0017, 0.1299, 0.317], ["O", 0.1202, 0.5256, 0.7395], ["O", 0.9326, 0.8906, 0.3861], ["Ti", 0.2549, 0.5374, 0.421], ["O", 0.2879, 0.3859, 0.7838], ["O", 0.3655, 0.1383, 0.5009], ["Si", 0.7497, 0.5267, 0.4378], ["O", 0.8038, 0.9558, 0.7926], ["O", 0.1797, 0.8905, 0.6911], ["O", 0.9038, 0.8632, 0.291], ["Ti", 0.4061, 0.8585, 0.6302], ["Ti", 0.7757, 0.8333, 0.4292], ["O", 0.059, 0.2951, 0.6426], ["Ti", 0.4885, 0.8432, 0.4974], ["O", 0.5964, 0.3869, 0.441], ["O", 0.1564, 0.8799, 0.4058], ["Si", 0.7702, 0.727, 0.5984], ["O", 0.2924, 0.2276, 0.8573], ["O", 0.0654, 0.9924, 0.8209], ["O", 0.9923, 0.3975, 0.8364], ["O", 0.2587, 0.8081, 0.7698], ["O", 0.4968, 0.9046, 0.8464], ["Ti", 0.4637, 0.1942, 0.5774], ["O", 0.8358, 0.0546, 0.3967], ["O", 0.8569, 0.5196, 0.4793], ["Ti", 0.141, 0.4346, 0.791], ["Ti", 0.2312, 0.5685, 0.5314], ["O", 0.6212, 0.6773, 0.5689], ["O", 0.1482, 0.1417, 0.4317], ["O", 0.5715, 0.4541, 0.8082], ["Si", 0.1238, 0.0023, 0.6963], ["O", 0.2403, 0.6814, 0.3935], ["O", 0.9279, 0.4112, 0.3306], ["O", 0.8376, 0.3146, 0.6805], ["O", 0.8301, 0.6767, 0.7931], ["O", 0.6466, 0.1468, 0.4324], ["O", 0.8887, 0.8817, 0.5813], ["O", 0.4104, 0.5483, 0.3895], ["O", 0.5815, 0.4067, 0.21], ["O", 0.3866, 0.1123, 0.4035], ["O", 0.0763, 0.932, 0.5071], ["O", 0.5177, 0.2564, 0.2965], ["O", 0.5599, 0.6408, 0.7451], ["Si", 0.8949, 0.2112, 0.6582], ["O", 0.3468, 0.2625, 0.59], ["Ti", 0.1231, 0.6807, 0.7017], ["O", 0.3854, 0.9064, 0.4636], ["Ti", 0.5304, 0.206, 0.4586], ["O", 0.4719, 0.9403, 0.2403], ["Ti", 0.1931, 0.177, 0.7994], ["Si", 0.5177, 0.9001, 0.2946], ["O", 0.4797, 0.5131, 0.6554], ["O", 0.6823, 0.7819, 0.3613], ["O", 0.475, 0.1125, 0.7878], ["O", 0.3746, 0.6492, 0.4795], ["Ti", 0.7532, 0.1955, 0.5518], ["Ti", 0.907, 0.8685, 0.7884], ["H", 0.5015, 0.038, 0.2354], ["H", 0.9329, 0.8881, 0.2555], ["H", 0.4939, 0.3956, 0.1978], ["H", 0.0035, 0.414, 0.3511], ["H", 0.5703, 0.7642, 0.8586], ["H", 0.3157, 0.1627, 0.8757], ["H", 0.3423, 0.9895, 0.9126], ["H", 0.1242, 0.6935, 0.8937]]}, "definitions": "The barrier for holes is the channel's valence edge less the insulator's, and that for electrons is the insulator's conduction edge less the channel's. By our own rule, the glass's valence edge passes over one filled level for every 20 anions, which in oxides usually puts it 0.2 to 0.7 eV under the highest, and with nitrogen can put it further. Its conduction edge passes over up to as many empty levels that are spread over fewer than ten atoms.", "run_times": ["r²SCAN and HSE06 on the channel in our DFT code, 2 runs (3 to 12 atoms): 8 to 30 s each on 16 vCPUs (AMD EPYC, Intel Xeon).", "melt, quench and vibrations of the glass with PET-MAD, 6 runs (108 atoms): 1,566 to 6,342 s each on 4 vCPUs (AMD EPYC, Intel Xeon).", "r²SCAN relaxation of the glass in our DFT code, 6 runs (108 atoms): 240 to 844 s each on 16 vCPUs (AMD EPYC, Intel Xeon).", "levels of the glass in our DFT code, once with HSE06 and twice with dielectric-dependent PBE0, 6 runs (108 atoms): 323 to 597 s each on 16 vCPUs (AMD EPYC, Intel Xeon).", "melt and quench of the film with PET-MAD, 16 runs (132 atoms): 2,001 to 2,601 s each on 4 vCPUs (AMD EPYC).", "relaxation of the sheet on the film with PET-MAD and D3, 16 runs (168 atoms): 571 to 911 s each on 4 vCPUs (AMD EPYC).", "r²SCAN+rVV10 relaxation of the stack in our DFT code, 16 runs (168 atoms): 74 to 304 s each on 16 vCPUs (AMD EPYC, Intel Xeon)."]}